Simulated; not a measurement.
{"formula": "CaNiCuGa", "space_group": "R3m", "property": "orbital make-up of the electronic states", "method": {"name": "r²SCAN, with Löwdin's projections of the states", "program": "our DFT code", "known_error": "In our tests on 61 crystals, our DFT code and VASP agreed within 0.05 eV on a centre and 1 point on a share nine times in ten, but another choice of orbitals often changes a share by 10 to 60% of itself, and typically moves a centre by 0.1 eV, or by 0.3 for an early metal's d and 0.7 for a metal's p."}, "notes": ["Our DFT code projects the states on free atoms' orbitals, made orthogonal by Löwdin's method, and our own script averages over energy, so counts and shares are approximate.", "A shell's centre is the mean energy of the middle 80% of its filled states, over all its element's atoms, and its marks are the means around their 10% and 90% points. Its count includes its share of the bonds, so a formally empty shell has one too.", "Energies are from the Fermi level, and states are counted down to −12 eV, or −17 for Ga 4s and Ga 4p. A shell may have gaps between its marks, so its centre is a mean and needn't be a level. Weight in a distant band can pull a mark far out, and the centre too.", "Densities of states are of both spins, and are converged to about 5%, except beside narrow peaks and in dips. Those at the Fermi level are averaged over about 0.1 eV, so beside a steep edge they take in its tail.", "The rest of the states lies in shells that aren't named, such as most elements' outer s, or in no orbital, as between the atoms. Most metals' empty p shells aren't projected on, so their neighbours' counts and shares take in part of that weight.", "The empty d shell of Ca is projected on for the shares, and not for the counts.", "The d shell of Ca is wide enough to take in part of the neighbours' states, so its weight at the Fermi level can be too high."], "structure": {"cell": {"a": 4.147, "c": 14.772}, "sites": [["Ca", "3a", 0, 0, 0], ["Ni", "3a", 0, 0, 0.1884], ["Cu", "3a", 0, 0, 0.8094], ["Ga", "3a", 0, 0, 0.5088]], "relaxed_in": "r²SCAN", "starting_structure": "a calculated one from the Alexandria database"}, "values": {"filled_shells": {"Ni 3d": {"electrons_per_atom": 9.0, "centre_eV": -1.67, "lower_mark_eV": -3.1, "upper_mark_eV": -0.9}, "Cu 3d": {"electrons_per_atom": 9.7, "centre_eV": -3.37, "lower_mark_eV": -4.1, "upper_mark_eV": -2.1}, "Ga 4s": {"electrons_per_atom": 1.4, "centre_eV": -6.92, "lower_mark_eV": -8.6, "upper_mark_eV": -2.5}, "Ga 4p": {"electrons_per_atom": 3.0, "centre_eV": -2.8, "lower_mark_eV": -5.2, "upper_mark_eV": -0.4}}, "states_at_the_fermi_level_per_eV_per_atom": 0.47, "mean_states_per_eV_per_atom_in_ranges_from_the_fermi_level": {"−1.5 to 0 eV": 1.0, "−0.3 to 0 eV": 0.5, "0 to 0.3 eV": 0.45, "0 to 1.5 eV": 0.45}, "shares_at_the_fermi_level_percent": {"Ga 4p": 33, "Ni 3d": 28, "Ca 3d": 13, "Cu 3d": 6, "Ga 4s": 2, "the rest": 19}, "states_at_the_fermi_level_per_eV_per_atom_of_its_element": {"Ca 3d": 0.25, "Ni 3d": 0.52, "Cu 3d": 0.11, "Ga 4s": 0.038, "Ga 4p": 0.61}}, "ground_state": {"method": "r²SCAN", "program": "our DFT code", "energy_above_hull_meV_per_atom": 48, "magnetic_order": "none"}, "notes_on_the_results": {"notes": ["Within 1.5 eV of the Fermi level the density of states, per eV and atom and averaged over about 0.1 eV, is highest (3.22) at −1.40 eV. It stays above half of that from −1.68 to −1.27 eV, which reaches beyond those 1.5 eV. Within 1.5 eV of the Fermi level it is lowest (0.34) at +0.95 eV."]}, "run_times": {"this_property": ["Our DFT code, r²SCAN single point with density of states, 2 runs (4 atoms, 10×10×10 k-mesh, 19×19×19 k-mesh for the density of states): 61 to 68 s each on 4 vCPUs (AMD EPYC).", "Of these, the runs added for the analysis of the shells (methods run: r²SCAN) used 4.5 vCPU-minutes.", "Of these, the runs added for the analysis of the Fermi level (methods run: r²SCAN) used 4.1 vCPU-minutes.", "A calculation may also rest on runs that weren't added for it."]}}